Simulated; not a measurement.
{"formula": "K4NpO5", "space_group": "P-1", "property": "altermagnetism and spin splitting", "method": {"name": "r²SCAN+U (U = 1 eV on Np)", "program": "dft", "known_error": "Its classing of a given order agreed with a second analysis for all 137 antiferromagnets in our tests, so it is as sure as the calculated order and structure."}, "notes": ["The values leave out spin–orbit coupling.", "The remaining notes are on the crystal's structure and ground state.", "The moments on neptunium are the spins alone, without the orbital moment, which opposes the spin and is usually as large or larger. The real moments on neptunium, and their order, may be quite different, or they may vanish.", "With spin–orbit coupling a gap in r²SCAN+U is usually too narrow, so it needn't be nearer the real one than the gap without.", "r²SCAN+U can choose the wrong magnetic order, or give one to a crystal that really has none."], "structure": {"cell": {"a": 6.423, "b": 6.46, "c": 9.674, "alpha": 108.91, "beta": 101.44, "gamma": 102.31}, "sites": [["K", "1a", 0, 0, 0], ["K", "1f", 0.5, 0, 0.5], ["K", "2i", -0.0028, 0.6103, 0.1994], ["K", "2i", 0.0194, 0.8019, 0.5964], ["K", "2i", 0.4994, 0.8012, 0.0968], ["Np", "2i", 0.4942, 0.4054, 0.3048], ["O", "2i", 0.2899, 0.4072, 0.1109], ["O", "2i", 0.2943, 0.0956, 0.2659], ["O", "2i", 0.3033, 0.2863, 0.657], ["O", "2i", 0.3048, 0.7443, 0.8075], ["O", "2i", 0.3165, 0.5696, 0.4636]], "relaxed_in": "r²SCAN+U (U = 1 eV on Np)", "starting_structure": "a guess, made by putting other elements into another crystal's structure, and relaxing or resizing it with learned potentials"}, "values": {"is_altermagnet": false, "largest_spin_moment_within_a_sphere_μB": 1.04}, "ground_state": {"method": "r²SCAN+U", "program": "dft", "energy_above_hull_meV_per_atom": 0, "magnetic_order": "antiferromagnetic"}, "notes_on_the_results": {"notes": ["In the calculated order, spins are opposed in all of the Np–Np pairs at 3.55 Å. The real crystal's pattern can be another.", "It isn't an altermagnet, since an inversion takes one spin's atoms to the other's, which makes the two spins' bands the same at every k-point. None of the orders that were searched is one."]}}